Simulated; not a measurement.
{"formula": "Cs2Rb3NpO6", "space_group": "C2/m", "property": "band gap", "method": {"name": "HSE06, without phonons or spin–orbit coupling, but for the values that name the coupling", "program": "dft", "known_error": "In our three tests on gaps that end in an empty f level, HSE06 without spin–orbit coupling lay 0 to 1.1 eV above the measured optical gap."}, "notes": ["The change that spin–orbit coupling makes to the gap is from HSE06 made self-consistent with it.", "Coordinates of k are in the reciprocal axes of the conventional cell."], "structure": {"cell": {"a": 7.081, "b": 12.206, "c": 6.617, "beta": 111.56}, "sites": [["Cs", "4g", 0, 0.1672, 0], ["Rb", "2c", 0, 0, 0.5], ["Rb", "4h", 0, 0.3399, 0.5], ["Np", "2b", 0, 0.5, 0], ["O", "4i", 0.3292, 0, 0.188], ["O", "8j", 0.1814, 0.3828, 0.1957]], "relaxed_in": "r²SCAN", "starting_structure": "a calculated one from the Alexandria database"}, "values": {"band_gap_eV": 3.25, "gap_type": "direct", "valence_top_at": "zone-boundary point k = (0.5, 0.5, −0.5)", "conduction_bottom_at": "zone-boundary point k = (0.5, 0.5, −0.5)", "least_direct_gap_eV": 3.25, "band_gap_with_spin_orbit_eV": 2.9, "gap_type_with_spin_orbit": "indirect, but nearly direct", "least_direct_gap_with_spin_orbit_eV": 2.92}, "ground_state": {"method": "r²SCAN", "program": "dft", "energy_above_hull_meV_per_atom": 13, "band_gap_eV": 1.55, "band_gap_with_spin_orbit_eV": 1.25, "magnetic_order": "none"}, "notes_on_the_results": {"notes": ["The conduction bands are as low at the zone-boundary point k = (0, 1, 0.5), to within 0.01 eV."]}, "run_times": {"this_property": ["HSE06 single point with band energies, 2 runs (12 atoms): 55 s (20 k-points, bands at 3 k-points) and 2.2 min (36 k-points, bands at 5 k-points) on 16 vCPUs (Intel Xeon).", "HSE06+SOC single point with band energies (12 atoms, 20 k-points, bands at 3 k-points): 6.0 min on 16 vCPUs (Intel Xeon).", "Together these used 2.4 vCPU-hours."]}}